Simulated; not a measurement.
{"formula": "Ni3Te2", "space_group": "R32", "property": "orbital make-up of the electronic states", "method": {"name": "r²SCAN, with Löwdin's projections of the states", "program": "our DFT code", "known_error": "In our tests on 61 crystals, our DFT code and VASP agreed within 0.05 eV on a centre and 1 point on a share nine times in ten, but another choice of orbitals often changes a share by 10 to 60% of itself, and typically moves a centre by 0.1 eV, or by 0.3 for an early metal's d and 0.7 for a metal's p."}, "notes": ["Our DFT code projects the states on free atoms' orbitals, made orthogonal by Löwdin's method, and our own script averages over energy, so counts and shares are approximate.", "A shell's centre is the mean energy of the middle 80% of its filled states, over all its element's atoms, and its marks are the means around their 10% and 90% points. Its count includes its share of the bonds, so a formally empty shell has one too.", "Energies are from the Fermi level, and states are counted down to −12 eV, or −17 for Te 5s and Te 5p. A shell may have gaps between its marks, so its centre is a mean and needn't be a level. Weight in a distant band can pull a mark far out, and the centre too.", "Densities of states are of both spins, and are converged to about 5%, except beside narrow peaks and in dips. Those at the Fermi level are averaged over about 0.1 eV, so beside a steep edge they take in its tail.", "The rest of the states lies in shells that aren't named, such as most elements' outer s, or in no orbital, as between the atoms. Most metals' empty p shells aren't projected on, so their neighbours' counts and shares take in part of that weight.", "These states are calculated without spin–orbit coupling, which would split Te 5p."], "values": {"filled_shells": {"Ni 3d": {"electrons_per_atom": 8.9, "centre_eV": -1.89, "lower_mark_eV": -3.7, "upper_mark_eV": -0.9}, "Te 5s": {"electrons_per_atom": 1.8, "centre_eV": -12.55, "lower_mark_eV": -13.4, "upper_mark_eV": -7.9}, "Te 5p": {"electrons_per_atom": 4.3, "centre_eV": -4.56, "lower_mark_eV": -6.5, "upper_mark_eV": -1.4}}, "states_at_the_fermi_level_per_eV_per_atom": 0.39, "mean_states_per_eV_per_atom_in_ranges_from_the_fermi_level": {"−1.5 to 0 eV": 1.4, "−0.3 to 0 eV": 0.4, "0 to 0.3 eV": 0.38, "0 to 1.5 eV": 0.53}, "shares_at_the_fermi_level_percent": {"Ni 3d": 65, "Te 5p": 25, "Te 5s": 3, "the rest": 7}, "states_at_the_fermi_level_per_eV_per_atom_of_its_element": {"Ni 3d": 0.42, "Te 5s": 0.027, "Te 5p": 0.24}}, "structure": {"cell": {"a": 6.334, "c": 7.592}, "sites": [["Ni", "9d", 0.2408, 0, 0], ["Te", "6c", 0, 0, 0.2643]], "relaxed_in": "r²SCAN", "starting_structure": "a calculated one from the Alexandria database"}, "ground_state": {"method": "r²SCAN", "program": "our DFT code", "energy_above_hull_meV_per_atom": 0, "magnetic_order": "none"}, "notes_on_the_results": {"notes": ["Within 1.5 eV of the Fermi level the density of states, per eV and atom and averaged over about 0.1 eV, is highest (3.58) at −1.35 eV. It stays above half of that from −2.33 to −1.12 eV, which reaches beyond those 1.5 eV. Within 1.5 eV of the Fermi level it is lowest (0.051) at the upper end of that range."]}, "run_times": {"this_property": ["Our DFT code, r²SCAN single point with density of states (5 atoms, 8×8×8 k-mesh, 15×15×15 k-mesh for the density of states): 59 s on 4 vCPUs (AMD EPYC)."]}}